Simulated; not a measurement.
{"series": "Guests put into the same voids of amorphous Ni₅₀Ta₅₀, in which only the guest changes", "guest": "B", "host": "amorphous Ni₅₀Ta₅₀", "what": "One extra B atom, put in turn into each cell's roomiest void and the roomiest that lies 4.5 Å or more from that, and the lowest way that was found out of the place in which it comes to rest. That can be the site of a host atom, which it has pushed away. These are single hops, often uphill or with neighbours moving too, and not a path across the film.", "method": "Plane-wave PAW DFT in our DFT code, in neutral cells at the host's own lattice, with a Gaussian smearing of 0.1 eV and no vibrational terms. r²SCAN relaxed the atoms to about 0.025 eV/Å, and ran climbing-image elastic bands to 0.06, at the one k-point (¼, ¼, ¼) and without the program's default test that a top has only one unstable direction. Its energies are single points with a search for lower electronic states, on a shifted 2×2×2 mesh, with a smooth cutoff centred on 510 eV, and are extrapolated to no smearing. PBEsol and RPBE have the same structures, scaled to the host's volume in that functional, with no relaxation or search of their own, so a very low barrier can come out negative. They start from r²SCAN's state, or for a foreign guest from V to Ni afresh, with a moment on it.", "search": "The learned potential PET-MAD-S 1.6 let the guest fall, up to six times, to any lower state that it found within 2 Å or behind a barrier under 0.3 eV. It then pulled it in up to 16 directions until it rested in a well 2 Å or more away, and relaxed up to six of those paths. r²SCAN ran up to four of the lowest. From r²SCAN's start, another learned potential then made bands to up to 32 points around the guest, and r²SCAN ran up to three of the lowest. Where r²SCAN met a lower start, both searches proposed again from there, for up to six rounds in all. r²SCAN's lowest band from the last start that moves the guest 1.8 Å or more is given, with any that ends in a well preferred.", "definitions": "The solution energy is the cell's with the guest, less the host's and that of an atom of the guest's element. Where the host relaxed to a lower state once the guest was taken out, that state is the reference (host_settled_by_eV). The barrier is the path's top over its start, and the top over the element is the sum of those two. Any settling of the glass along the path counts in its top and end. An element's reference is its crystal, relaxed in each functional: α-rhombohedral B. A rate is (kT/h) exp(−barrier/kT), with that prefactor assumed, for a guest that is already at the start. It ignores the hop back, and so is no rate of diffusion. Neighbours lie within 0.45 Å of the sum of the two covalent radii. Charges and volumes are Bader's, and are null where the program warned of unstable basins at or beside the guest, and for Be, whose charges proved erratic. Moments are Hirshfeld's, and in a host that is otherwise no magnet a small one on the cell alone may be an artefact. atoms_near lists those within 3.6 Å of the guest, by their x, y and z from it in Å. band is at the one k-point, and gives each image's distance of the guest from its start in Å, and its energy in eV. Of the other bands, an unfinished one was usually stopped as too high, so its top is no saddle, and one to no well ends under 0.05 eV below its top. band's_warnings are the program's own codes. estimated_change_at_a_relaxed_volume_eV comes from the pressures and the bulk modulus, and isn't included in any value.", "lab_check": "This missed its check. In 16 scored cases in glasses of metals alone, the main method's mean barrier was on average 48% from the measured activation energy of diffusion (Hahn et al., 1987; Dörner and Mehrer, 1991; Sharma et al., 1994; Faupel et al., 2003; Rigoni et al., 2024), and too low in all, where our mark was 20%. So these single hops' barriers and rates shouldn't be taken for those of long-range diffusion. Changes between guests in one glass were off by a mean of 0.18 eV, or 65% of their measured size, and 8 of the 8 over 0.3 eV had the right sign. Ag's mean barrier in CuZr was 32% over a doubtful measurement that we had set aside beforehand. No solution energy was checked.", "known_errors": "Sites differ, so in nitrides and carbides a case's mean solution energy has a standard error of about 0.24 eV (34% of its typical size), and its mean barrier one of 0.23 eV (18%). In other hosts those are 0.16 eV (26%) and 0.18 eV (16%). A missed path leaves a barrier too high, and a missed site leaves a solution energy too high and usually its barrier too low. A settling of the glass that no run exposed counts as binding, and leaves a solution energy too low. The later rounds of the search lowered the first round's top by over 0.1 eV in 161 of 791 voids. In 5% of hops the motion across the top is chiefly the host's, so the barrier of the guest's own step may differ. In 15 cases, a search twice as hard from another seed moved 90 solution energies by a mean of 0.24 eV (31% of their mean size): 22 down and 14 up by over 0.1 eV, and at worst by 2.0. It moved 88 barriers by a mean of 0.29 eV (22% of their mean size): 22 down and 24 up by over 0.1 eV, and at worst by 2.5. It moved those 15 cases' mean barriers by a mean of 0.16 eV (12% of their mean size). Going from the one k-point to the mesh moved 1309 barriers of voids and vacancies by a mean of 0.05 eV (5% of their mean size), and a 3×3×3 mesh then moved 16 voids' barriers by a mean of 0.02 eV (1% of their mean size). VASP's r²SCAN, on the same structures, differed from 23 barriers by a mean of 0.005 eV (0.5% of their mean size). The test of a top's order left 13 voids' barriers unchanged, 12 of them in metallic glasses. Three more, in trial cells of nitrides, gave no comparison, as the repeat found a lower start. No larger cell was tried.", "the_host": {"cells": "3 periodic cells with no surface, chosen from four or five for a low energy and no strong Bragg peak, though so small a cell can be partly ordered or demixed. Learned potentials quenched them from the melt (NEP89, under 1 GPa, at about 2 and 8 K/ps). The learned PET-MAD-S 1.6 annealed each briefly and kept whichever of 450 or more local disturbances, swaps of unlike atoms among them, lowered it, and r²SCAN relaxed it to about zero stress. Such a glass can still settle further, and a deposited film can be more porous, less pure or crystalline.", "atoms_in_a_cell": {"Ni": 50, "Ta": 50}, "in_r²SCAN_without_spin": {"density_g_cm3": 13.91, "one_cell's_rough_bulk_modulus_GPa": 230, "states_at_the_Fermi_level_per_eV_and_atom": 0.83, "mean_Bader_charges_e": {"Ni": -0.81, "Ta": 0.81}}}, "over_the_voids": {"solution_energy_eV": {"count": 6, "mean": {"r²SCAN": -0.99, "PBEsol": -0.98, "RPBE": -0.9}, "r²SCAN's_range": [-1.27, -0.8], "r²SCAN's_standard_error": 0.09, "methods'_agreement_beyond_0.05_eV": {"on_each_member's_sign": {"agree": 6, "disagree": 0}, "on_each_pair's_order": {"agree": 9, "disagree": 0, "too_close_to_tell": 6}}}, "barrier_eV": {"count": 6, "mean": {"r²SCAN": 1.09, "PBEsol": 1.1, "RPBE": 1.06}, "r²SCAN's_range": [0.41, 1.69], "r²SCAN's_standard_error": 0.18, "methods'_agreement_beyond_0.05_eV": {"on_each_member's_sign": {"agree": 6, "disagree": 0}, "on_each_pair's_order": {"agree": 13, "disagree": 0, "too_close_to_tell": 2}}}, "top_over_the_element_eV": {"count": 6, "mean": {"r²SCAN": 0.1, "PBEsol": 0.12, "RPBE": 0.16}, "r²SCAN's_range": [-0.39, 0.41], "r²SCAN's_standard_error": 0.13, "methods'_agreement_beyond_0.05_eV": {"on_each_member's_sign": {"agree": 4, "disagree": 0, "too_close_to_tell": 2}, "on_each_pair's_order": {"agree": 13, "disagree": 0, "too_close_to_tell": 2}}}}, "voids": [{"cell": 1, "solution_energy_eV": {"r²SCAN": -1.27, "PBEsol": -1.24, "RPBE": -1.11}, "barrier_eV": {"r²SCAN": 1.3, "PBEsol": 1.26, "RPBE": 1.28}, "top_over_the_element_eV": {"r²SCAN": 0.02, "PBEsol": 0.01, "RPBE": 0.17}, "end_over_start_eV": {"r²SCAN": 0.52, "PBEsol": 0.45, "RPBE": 0.52}, "log10_of_the_hop's_rate_per_s": {"100 °C": {"r²SCAN": -4.6, "PBEsol": -4.1, "RPBE": -4.5, "spread": 0.5}, "400 °C": {"r²SCAN": 3.4, "PBEsol": 3.7, "RPBE": 3.5, "spread": 0.3}}, "in_r²SCAN": {"start's_distance_from_the_void_Å": 0.4, "at_the_start": {"neighbours": {"Ni": {"count": 3, "shortest_Å": 2.0, "mean_Å": 2.08}, "Ta": {"count": 5, "shortest_Å": 2.3, "mean_Å": 2.44}}, "charge_e": -1.03, "volume_Å³": 9.8, "moment_μB": 0.0, "atoms_near": "Ni -1.83 -0.42 0.68; Ni 1.22 -1.55 -0.41; Ni 1.34 0.65 -1.66; Ta 2.00 0.72 0.87; Ta -0.55 1.60 1.67; Ta -0.92 -0.99 -2.00; Ta -0.96 1.80 -1.32; Ta 0.15 -1.46 2.26; Ni 1.28 2.84 -0.41; Ta -0.78 -3.23 -0.15; Ni -2.72 2.13 0.54; Ni 3.36 -0.62 -0.87; Ni 1.56 -1.31 -2.92"}, "host_atoms_displaced_over_1_Å_at_the_start": {}, "rise_in_the_cell's_pressure_on_insertion_GPa": 0.71, "estimated_change_at_a_relaxed_volume_eV": {"solution_energy": -0.01, "barrier": -0.01}, "at_the_top": {"neighbours": {"Ni": {"count": 3, "shortest_Å": 1.94, "mean_Å": 2.17}, "Ta": {"count": 6, "shortest_Å": 2.36, "mean_Å": 2.54}}, "charge_e": -0.92, "volume_Å³": 10.1, "moment_μB": 0.0, "atoms_near": "Ni -1.08 1.58 0.36; Ni 1.49 0.00 -1.40; Ta -0.33 -2.04 -1.15; Ta 0.63 0.31 2.26; Ni -2.30 -0.39 -0.93; Ta -0.60 0.78 -2.34; Ta 2.02 -1.39 0.75; Ta -2.07 -0.59 1.56; Ta 1.91 2.00 0.30; Ni 0.00 -2.33 1.83"}, "moving_most_across_the_top": "the guest", "at_the_end": {"neighbours": {"Ni": {"count": 4, "shortest_Å": 2.03, "mean_Å": 2.14}, "Ta": {"count": 5, "shortest_Å": 2.29, "mean_Å": 2.5}}, "charge_e": -0.93, "volume_Å³": 9.5, "moment_μB": 0.0}, "jump_Å": 2.44, "neighbours_left_behind": 4, "other_atoms_that_moved_over_1_Å": ["Ta 1.1"], "band": [[0.0, 0.0], [0.1, 0.26], [0.6, 0.84], [1.2, 1.12], [1.4, 1.17], [1.6, 1.2], [1.9, 1.21], [2.2, 0.82], [2.4, 0.47]], "other_bands'_tops_eV": ["1.80 (unfinished)", "1.89 (unfinished)", "1.97 (unfinished)", "1.98 (unfinished)", "2.20 (unfinished)"], "moved_with_spin": false, "rise_in_the_cell's_pressure_from_start_to_top_GPa": 0.28}}, {"cell": 1, "solution_energy_eV": {"r²SCAN": -0.86, "PBEsol": -0.87, "RPBE": -0.74}, "barrier_eV": {"r²SCAN": 0.79, "PBEsol": 0.79, "RPBE": 0.78}, "top_over_the_element_eV": {"r²SCAN": -0.07, "PBEsol": -0.08, "RPBE": 0.04}, "end_over_start_eV": {"r²SCAN": 0.71, "PBEsol": 0.71, "RPBE": 0.67}, "log10_of_the_hop's_rate_per_s": {"100 °C": {"r²SCAN": 2.2, "PBEsol": 2.3, "RPBE": 2.4, "spread": 0.2}, "400 °C": {"r²SCAN": 7.2, "PBEsol": 7.3, "RPBE": 7.3, "spread": 0.1}}, "in_r²SCAN": {"start's_distance_from_the_void_Å": 0.3, "at_the_start": {"neighbours": {"Ni": {"count": 3, "shortest_Å": 2.14, "mean_Å": 2.18}, "Ta": {"count": 5, "shortest_Å": 2.3, "mean_Å": 2.4}}, "charge_e": -1.15, "volume_Å³": 10.3, "moment_μB": 0.0, "atoms_near": "Ni -0.83 -0.87 -1.77; Ni -2.06 -0.18 0.61; Ni 1.51 -0.20 1.67; Ta 0.60 2.05 0.85; Ta 1.51 -1.59 -0.81; Ta -1.49 1.48 -1.17; Ta -0.30 -1.82 1.57; Ta 1.48 0.94 -1.87; Ta -1.15 0.68 2.77; Ni -0.83 -3.02 -0.67; Ni 3.16 0.50 0.15; Ni -2.45 2.25 1.20"}, "host_atoms_displaced_over_1_Å_at_the_start": {}, "rise_in_the_cell's_pressure_on_insertion_GPa": 0.7, "estimated_change_at_a_relaxed_volume_eV": {"solution_energy": -0.01, "barrier": -0.01}, "at_the_top": {"neighbours": {"Ni": {"count": 4, "shortest_Å": 1.89, "mean_Å": 2.07}, "Ta": {"count": 4, "shortest_Å": 2.29, "mean_Å": 2.51}}, "charge_e": -0.59, "volume_Å³": 8.8, "moment_μB": 0.0, "atoms_near": "Ni -1.15 0.97 1.14; Ni 0.24 0.19 -1.87; Ni 0.29 -1.94 -0.39; Ta 0.79 -0.78 2.00; Ni -2.16 0.35 -1.18; Ta 2.42 -0.45 -0.39; Ta -0.50 2.37 -0.89; Ta -2.25 -1.26 0.76; Ta 1.57 2.61 1.00; Ta -1.27 -2.11 -2.17; Ni -0.50 -3.10 1.60"}, "moving_most_across_the_top": "the guest", "at_the_end": {"neighbours": {"Ni": {"count": 4, "shortest_Å": 1.9, "mean_Å": 1.95}, "Ta": {"count": 4, "shortest_Å": 2.27, "mean_Å": 2.58}}, "charge_e": -0.61, "volume_Å³": 8.3, "moment_μB": 0.0}, "jump_Å": 2.16, "neighbours_left_behind": 4, "other_atoms_that_moved_over_1_Å": [], "band": [[0.0, 0.0], [0.1, 0.06], [0.4, 0.2], [0.8, 0.59], [1.4, 0.83], [1.9, 0.75], [2.2, 0.71]], "other_bands'_tops_eV": ["0.83", "1.15", "1.49", "1.21 (unfinished)", "1.23 (unfinished)"], "moved_with_spin": false, "rise_in_the_cell's_pressure_from_start_to_top_GPa": 0.3}}, {"cell": 2, "solution_energy_eV": {"r²SCAN": -0.8, "PBEsol": -0.78, "RPBE": -0.72}, "barrier_eV": {"r²SCAN": 0.41, "PBEsol": 0.44, "RPBE": 0.33}, "top_over_the_element_eV": {"r²SCAN": -0.39, "PBEsol": -0.34, "RPBE": -0.39}, "end_over_start_eV": {"r²SCAN": 0.17, "PBEsol": 0.22, "RPBE": 0.12}, "log10_of_the_hop's_rate_per_s": {"100 °C": {"r²SCAN": 7.3, "PBEsol": 6.9, "RPBE": 8.4, "spread": 1.5}, "400 °C": {"r²SCAN": 10.1, "PBEsol": 9.9, "RPBE": 10.7, "spread": 0.8}}, "in_r²SCAN": {"start's_distance_from_the_void_Å": 2.0, "at_the_start": {"neighbours": {"Ni": {"count": 3, "shortest_Å": 2.0, "mean_Å": 2.04}, "Ta": {"count": 5, "shortest_Å": 2.3, "mean_Å": 2.44}}, "charge_e": -0.98, "volume_Å³": 9.8, "moment_μB": 0.0, "atoms_near": "Ni -1.01 1.68 0.41; Ni 1.56 1.15 -0.52; Ni -0.45 0.99 -1.83; Ta -1.40 -0.73 1.67; Ta 0.34 -1.53 -1.72; Ta 2.14 -1.12 0.40; Ta 1.05 0.75 2.20; Ta -2.33 -0.68 -0.89; Ni 0.92 3.09 0.86; Ta -1.38 -3.23 0.09; Ta 0.75 -2.34 2.55"}, "host_atoms_displaced_over_1_Å_at_the_start": {}, "rise_in_the_cell's_pressure_on_insertion_GPa": 0.9, "estimated_change_at_a_relaxed_volume_eV": {"solution_energy": -0.02, "barrier": -0.01}, "at_the_top": {"neighbours": {"Ni": {"count": 1, "shortest_Å": 2.04, "mean_Å": 2.04}, "Ta": {"count": 5, "shortest_Å": 2.21, "mean_Å": 2.26}}, "charge_e": -1.4, "volume_Å³": 11.1, "moment_μB": 0.0, "cell's_moment_μB": 1.0, "atoms_near": "Ni 0.91 -1.82 -0.13; Ta 2.10 0.67 -0.10; Ta 0.15 0.28 -2.22; Ta 0.52 -0.58 2.12; Ta -1.67 -1.50 -0.33; Ta -1.64 1.08 1.21; Ta -2.69 0.97 -1.41; Ta 0.89 2.42 1.90; Ni 1.27 2.83 -0.89; Ni -1.14 3.31 0.06; Ni -0.69 2.71 -2.23"}, "moving_most_across_the_top": "Ta, 3.2 Å from the guest", "at_the_end": {"neighbours": {"Ni": {"count": 1, "shortest_Å": 1.96, "mean_Å": 1.96}, "Ta": {"count": 5, "shortest_Å": 2.18, "mean_Å": 2.23}}, "charge_e": -1.45, "volume_Å³": 10.8, "moment_μB": 0.0}, "jump_Å": 2.01, "neighbours_left_behind": 5, "other_atoms_that_moved_over_1_Å": [], "band": [[0.0, 0.0], [0.4, 0.08], [0.9, 0.12], [1.4, 0.3], [1.8, 0.44], [1.9, 0.31], [2.0, 0.25]], "other_bands'_tops_eV": ["0.44", "1.05 (unfinished)", "1.14 (unfinished)"], "proposed_paths_that_gave_no_band": 1, "moved_with_spin": false, "rise_in_the_cell's_pressure_from_start_to_top_GPa": 0.26}}, {"cell": 2, "solution_energy_eV": {"r²SCAN": -0.93, "PBEsol": -0.87, "RPBE": -0.87}, "barrier_eV": {"r²SCAN": 1.18, "PBEsol": 1.17, "RPBE": 1.22}, "top_over_the_element_eV": {"r²SCAN": 0.25, "PBEsol": 0.3, "RPBE": 0.35}, "end_over_start_eV": {"r²SCAN": 0.74, "PBEsol": 0.78, "RPBE": 0.81}, "log10_of_the_hop's_rate_per_s": {"100 °C": {"r²SCAN": -3.0, "PBEsol": -2.9, "RPBE": -3.6, "spread": 0.7}, "400 °C": {"r²SCAN": 4.3, "PBEsol": 4.4, "RPBE": 4.0, "spread": 0.4}}, "in_r²SCAN": {"start's_distance_from_the_void_Å": 0.2, "at_the_start": {"neighbours": {"Ni": {"count": 2, "shortest_Å": 2.01, "mean_Å": 2.04}, "Ta": {"count": 5, "shortest_Å": 2.26, "mean_Å": 2.3}}, "charge_e": -1.25, "volume_Å³": 10.0, "moment_μB": 0.0, "atoms_near": "Ni 1.54 1.12 0.66; Ni -0.30 1.98 -0.54; Ta -0.46 0.08 -2.21; Ta -1.84 0.57 1.19; Ta 1.85 -1.00 -0.89; Ta 0.40 -0.78 2.14; Ta -0.91 -2.17 -0.19; Ta 0.18 2.16 2.58; Ni -2.46 1.80 -1.49; Ta -3.12 -0.65 -1.32; Ni 2.90 -1.29 1.36; Ni 1.25 -3.03 1.15; Ta 1.91 2.28 -2.00"}, "host_atoms_displaced_over_1_Å_at_the_start": {}, "rise_in_the_cell's_pressure_on_insertion_GPa": 1.06, "estimated_change_at_a_relaxed_volume_eV": {"solution_energy": -0.02, "barrier": -0.01}, "at_the_top": {"neighbours": {"Ni": {"count": 3, "shortest_Å": 1.89, "mean_Å": 2.0}, "Ta": {"count": 5, "shortest_Å": 2.38, "mean_Å": 2.58}}, "charge_e": -0.79, "volume_Å³": 9.7, "moment_μB": 0.0, "atoms_near": "Ni 1.36 -0.61 1.17; Ni -0.78 1.43 -1.01; Ni 0.60 1.97 0.76; Ta -1.82 -1.08 1.09; Ta -0.82 -1.20 -1.90; Ta 1.63 0.75 -1.67; Ta 1.33 -2.39 -0.58; Ta -0.13 0.56 2.81; Ta -2.33 1.78 0.80; Ni -2.84 0.38 -1.38; Ta 0.11 -2.43 2.42; Ni 2.50 1.30 2.15"}, "moving_most_across_the_top": "the guest", "at_the_end": {"neighbours": {"Ni": {"count": 3, "shortest_Å": 1.89, "mean_Å": 1.96}, "Ta": {"count": 4, "shortest_Å": 2.27, "mean_Å": 2.41}}, "charge_e": -0.83, "volume_Å³": 9.1, "moment_μB": 0.0}, "jump_Å": 1.94, "neighbours_left_behind": 3, "other_atoms_that_moved_over_1_Å": ["Ni 1.3"], "band": [[0.0, 0.0], [0.2, 0.15], [0.9, 0.98], [1.4, 1.05], [1.6, 1.15], [1.8, 0.86], [1.9, 0.73]], "other_bands'_tops_eV": ["1.29", "1.46", "1.51", "1.46 (unfinished)", "1.47 (unfinished)"], "moved_with_spin": false, "rise_in_the_cell's_pressure_from_start_to_top_GPa": 0.14}}, {"cell": 3, "solution_energy_eV": {"r²SCAN": -1.27, "PBEsol": -1.28, "RPBE": -1.16}, "barrier_eV": {"r²SCAN": 1.69, "PBEsol": 1.73, "RPBE": 1.61}, "top_over_the_element_eV": {"r²SCAN": 0.41, "PBEsol": 0.45, "RPBE": 0.45}, "end_over_start_eV": {"r²SCAN": 1.25, "PBEsol": 1.33, "RPBE": 1.19}, "log10_of_the_hop's_rate_per_s": {"100 °C": {"r²SCAN": -9.9, "PBEsol": -10.5, "RPBE": -8.8, "spread": 1.7}, "400 °C": {"r²SCAN": 0.5, "PBEsol": 0.2, "RPBE": 1.1, "spread": 0.9}}, "in_r²SCAN": {"start's_distance_from_the_void_Å": 0.5, "at_the_start": {"neighbours": {"Ni": {"count": 4, "shortest_Å": 2.04, "mean_Å": 2.14}, "Ta": {"count": 4, "shortest_Å": 2.26, "mean_Å": 2.36}}, "charge_e": -1.0, "volume_Å³": 9.4, "moment_μB": 0.0, "atoms_near": "Ni -1.10 -0.57 1.62; Ni -0.52 1.94 -0.38; Ni -0.31 -0.01 -2.12; Ta -0.31 -2.17 -0.54; Ni 1.40 -1.41 1.25; Ta 2.09 0.01 -1.10; Ta 0.91 1.23 1.80; Ta -2.43 -0.06 -0.47; Ni -2.23 1.60 1.30; Ni 1.89 2.53 -0.33; Ni 0.57 2.44 -2.42; Ni 0.44 -0.71 3.40; Ni 2.27 -2.63 -0.89"}, "host_atoms_displaced_over_1_Å_at_the_start": {}, "rise_in_the_cell's_pressure_on_insertion_GPa": 0.62, "estimated_change_at_a_relaxed_volume_eV": {"solution_energy": -0.01, "barrier": -0.03}, "at_the_top": {"neighbours": {"Ni": {"count": 4, "shortest_Å": 1.9, "mean_Å": 1.93}, "Ta": {"count": 3, "shortest_Å": 2.16, "mean_Å": 2.59}}, "charge_e": -0.58, "volume_Å³": 8.6, "moment_μB": 0.0, "atoms_near": "Ni -1.15 -1.20 -0.91; Ni -1.48 1.00 0.68; Ni 1.06 1.41 0.75; Ni -0.32 1.37 -1.41; Ta 1.59 -1.46 0.12; Ta 0.03 -0.15 2.62; Ta 0.38 -0.51 -2.91; Ta 2.40 1.20 -1.37; Ta -2.84 0.92 -1.60; Ta -1.00 -3.23 0.66; Ta -0.53 3.39 0.55; Ni 0.88 -2.87 -1.77; Ta -3.21 -1.26 0.68"}, "moving_most_across_the_top": "the guest", "at_the_end": {"neighbours": {"Ni": {"count": 4, "shortest_Å": 1.89, "mean_Å": 2.0}, "Ta": {"count": 4, "shortest_Å": 2.25, "mean_Å": 2.43}}, "charge_e": -0.8, "volume_Å³": 8.6, "moment_μB": 0.0}, "jump_Å": 2.45, "neighbours_left_behind": 5, "other_atoms_that_moved_over_1_Å": [], "band": [[0.0, 0.0], [0.4, 0.34], [1.2, 1.31], [1.9, 1.75], [2.4, 1.42], [2.4, 1.31], [2.5, 1.2]], "other_bands'_tops_eV": ["1.75", "1.89", "1.89 (unfinished)", "1.89 (unfinished)", "1.89 (unfinished)"], "moved_with_spin": false, "rise_in_the_cell's_pressure_from_start_to_top_GPa": 0.71}}, {"cell": 3, "solution_energy_eV": {"r²SCAN": -0.8, "PBEsol": -0.85, "RPBE": -0.77}, "barrier_eV": {"r²SCAN": 1.19, "PBEsol": 1.21, "RPBE": 1.13}, "top_over_the_element_eV": {"r²SCAN": 0.39, "PBEsol": 0.36, "RPBE": 0.36}, "end_over_start_eV": {"r²SCAN": 0.91, "PBEsol": 0.97, "RPBE": 0.91}, "log10_of_the_hop's_rate_per_s": {"100 °C": {"r²SCAN": -3.2, "PBEsol": -3.4, "RPBE": -2.3, "spread": 1.1}, "400 °C": {"r²SCAN": 4.2, "PBEsol": 4.1, "RPBE": 4.7, "spread": 0.6}}, "in_r²SCAN": {"start's_distance_from_the_void_Å": 0.3, "at_the_start": {"neighbours": {"Ni": {"count": 4, "shortest_Å": 2.04, "mean_Å": 2.17}, "Ta": {"count": 4, "shortest_Å": 2.25, "mean_Å": 2.32}}, "charge_e": -1.02, "volume_Å³": 9.2, "moment_μB": 0.0, "atoms_near": "Ni -1.65 -1.17 -0.32; Ni -0.54 -0.63 1.87; Ta 0.97 -2.03 0.12; Ni 1.96 0.01 -1.13; Ta -0.16 1.26 -1.89; Ta 0.83 2.01 0.80; Ni 1.90 -0.11 1.33; Ta -2.09 1.18 0.49; Ni 0.12 -1.36 -2.19; Ni -1.96 -0.31 -2.72; Ni -0.95 1.70 2.78; Ni -1.03 -3.08 1.06"}, "host_atoms_displaced_over_1_Å_at_the_start": {}, "rise_in_the_cell's_pressure_on_insertion_GPa": 0.7, "estimated_change_at_a_relaxed_volume_eV": {"solution_energy": -0.01, "barrier": -0.02}, "at_the_top": {"neighbours": {"Ni": {"count": 3, "shortest_Å": 1.86, "mean_Å": 1.95}, "Ta": {"count": 3, "shortest_Å": 2.17, "mean_Å": 2.28}}, "charge_e": -0.74, "volume_Å³": 8.9, "moment_μB": 0.0, "atoms_near": "Ni -1.07 -1.26 0.85; Ni 1.11 -0.91 -1.33; Ni -1.07 0.08 -1.74; Ta 0.92 1.75 -0.89; Ta -1.19 1.42 1.33; Ta 1.67 -1.26 1.17; Ni 0.11 -0.29 2.91; Ni 2.97 0.44 -0.22; Ta -1.48 -2.45 -1.33; Ni 0.59 -3.12 -0.33; Ni -2.18 2.07 -1.07; Ta -3.28 -0.30 -0.08; Ta 1.60 2.42 1.75; Ni -0.06 -2.77 2.22"}, "moving_most_across_the_top": "the guest", "at_the_end": {"neighbours": {"Ni": {"count": 4, "shortest_Å": 1.86, "mean_Å": 2.06}, "Ta": {"count": 4, "shortest_Å": 2.28, "mean_Å": 2.42}}, "charge_e": -0.76, "volume_Å³": 8.7, "moment_μB": 0.0}, "jump_Å": 2.22, "neighbours_left_behind": 5, "other_atoms_that_moved_over_1_Å": [], "band": [[0.0, 0.0], [0.3, 0.23], [0.8, 0.85], [1.3, 1.19], [1.7, 0.99], [1.9, 0.86], [1.9, 0.76], [2.0, 0.89], [2.2, 0.92]], "band's_warnings": ["neb_end_point"], "other_bands'_tops_eV": ["1.19", "1.48", "1.23 (to no well)", "1.23 (to no well)", "1.47 (unfinished)"], "moved_with_spin": false, "rise_in_the_cell's_pressure_from_start_to_top_GPa": 0.44}}], "run_times": ["a search for paths on the learned potential PET-MAD-S 1.6 (101 atoms): 1,755 s on 16 vCPUs (Intel Xeon).", "r²SCAN relaxations and elastic bands in our DFT code, for a guest in a void, 12 runs (101 atoms): 45 to 105 s each on one H100.", "searches for saddles and their ends with a learned potential, and not DFT, 6 runs (101 atoms): 45 to 117 s each on one shared H100.", "searches for lower electronic states, and single points in r²SCAN, PBEsol and RPBE, in our DFT code, 7 runs (100 to 101 atoms): 60 to 229 s each on one H100.", "r²SCAN relaxation of an element's crystal in our DFT code (12 atoms): 8 s on 8 vCPUs (AMD EPYC).", "PBEsol relaxation of an element's crystal in our DFT code (12 atoms): 7 s on 8 vCPUs (AMD EPYC).", "RPBE relaxation of an element's crystal in our DFT code (12 atoms): 7 s on 8 vCPUs (AMD EPYC).", "searches for lower electronic states, and single points in r²SCAN, PBEsol and RPBE, in our DFT code, 2 runs (100 atoms): 58 to 72 s each on one H200."]}